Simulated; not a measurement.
{"formula": "La2CoGe3", "space_group": "Fmmm", "property": "electric field gradients and quadrupole couplings", "method": {"name": "r²SCAN", "program": "our DFT code", "known_error": "In our tests on 74 crystals, none a known magnet or with a U, 83 quadrupole couplings lay typically 10% from the measured ones, but small ones can be far off, and in four salts with nearly degenerate d orbitals Fe's Mössbauer splittings were mostly 1.6 to 3 times too large."}, "notes": ["The gradients are for atoms at rest. Vzz is the tensor's principal value of largest size. A coupling is the size of eQVzz/h, for the isotope's tabulated quadrupole moment Q (Stone, IAEA, INDC(NDS)-0833, 2021). A site's number counts its element's sites in the structure's order.", "At La1, La2, Ge1 and Ge2, a coarser mesh of k-points may change the gradient by up to a quarter, or by 0.04 × 10²¹ V/m² where it is small.", "The gradients are those of the magnetic state, whose order, uneven filling of the orbitals or slight distortion can give a site a gradient or an asymmetry that the structure's symmetry forbids. Where it makes a site's atoms differ, the largest is given. An NQR line leaves out the hyperfine field of that order, which would split it.", "The remaining notes are on the crystal's structure and ground state.", "r²SCAN puts the magnetic metals Cr, Fe and Co too low in energy beside many of their compounds, so one that has been made can seem unstable, most of all where that element is among its competing phases.", "r²SCAN can give a metal moments that are too large, or that the real one lacks, and can choose the wrong order."], "caution": "Some of these results are doubtful; see the notes after them.", "values": {"sites": {"La1": {"Vzz_1e21_V_per_m2": 2.14, "asymmetry": 0.27, "isotope": "139La", "quadrupole_coupling_size_MHz": 10.7, "highest_NQR_line_MHz": 2.27}, "La2": {"Vzz_1e21_V_per_m2": -3.09, "asymmetry": 1.0, "isotope": "139La", "quadrupole_coupling_size_MHz": 15.4, "highest_NQR_line_MHz": 2.95}, "Co": {"Vzz_1e21_V_per_m2": -6.46, "asymmetry": 0.35, "Vzz_axis": "along c (towards a neighbouring Ge)", "isotope": "59Co", "quadrupole_coupling_size_MHz": 65.6, "highest_NQR_line_MHz": 13.9}, "Ge1": {"Vzz_1e21_V_per_m2": 9.42, "asymmetry": 0.61, "isotope": "73Ge", "quadrupole_coupling_size_MHz": 44.6, "highest_NQR_line_MHz": 7.21}, "Ge2": {"Vzz_1e21_V_per_m2": 9.85, "asymmetry": 0.33, "isotope": "73Ge", "quadrupole_coupling_size_MHz": 46.7, "highest_NQR_line_MHz": 7.71}}}, "structure": {"cell": {"a": 8.459, "b": 8.789, "c": 14.552}, "sites": [["La", "8f", 0.25, 0.25, 0.25], ["La", "8h", 0, 0.2509, 0], ["Co", "8i", 0, 0, 0.1599], ["Ge", "8i", 0, 0, 0.3236], ["Ge", "16n", 0.2414, 0, 0.0866]], "relaxed_in": "r²SCAN", "starting_structure": "a calculated one from the Alexandria database"}, "ground_state": {"method": "r²SCAN", "program": "our DFT code", "energy_above_hull_meV_per_atom": 8, "magnetic_order": "antiferromagnetic"}, "repeats": [{"of": "a calculation of field gradients", "report": ["Electric field gradients at Co, by VASP in r²SCAN, for the crystal at rest. Vzz is the tensor's principal value of largest size, in 10²¹ V/m², and η its asymmetry. C_Q is the size of eQVzz/h, for ⁵⁹Co, which has spin 7/2 and Q = +420 mb. Every atom is held where it was in our DFT code's calculation of the field gradients.", "Co: Vzz = −6.19 along c (towards a neighbouring Ge) and η = 0.34, so ⁵⁹Co has C_Q = 62.8 MHz and its highest NQR line at 13.3 MHz.", "Vzz at other sites: La1 +2.08, La2 +2.90 (with η = 0.96, so of unsure sign), Ge1 +8.86, Ge2 +9.33.", "In our tests in r²SCAN, gradients of over 10²¹ V/m² differed between the two codes by 2.5% in the median, and by 14% or more at one site in ten.", "The number of sites follows from the structure, which the repeat holds, so it isn't checked."]}], "notes_on_the_results": {"notes": ["By Löwdin's projections, Co's d orbitals hold 7.85 electrons, and dxy + dx²−y² − (dxz + dyz)/2 − dz² is −0.19, with z along the axis of Vzz. These counts move charge from anions to cations, so they compare only between sites with like neighbours, and to about 0.03 electron. A positive imbalance makes Vzz more positive, but uneven p orbitals, which aren't counted, often outweigh it.", "Where the asymmetry is near 1, Vzz's sign and axis say little."]}, "run_times": {"this_property": ["Our DFT code, r²SCAN single point with electric field gradients, 2 runs (24 atoms, spin-polarised): 81 s (180 k-points) and 3.2 min (384 k-points) on 16 vCPUs.", "Our DFT code, r²SCAN single point (24 atoms, 180 k-points, spin-polarised): 2.2 min on 16 vCPUs (Intel Xeon).", "Together these used 1.8 vCPU-hours."]}}